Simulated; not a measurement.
{"formula": "C12H40As2Mn3N8S8", "space_group": "P-1", "property": "one free layer's structure and bands, and the energy to peel it off the crystal", "method": {"name": "r²SCAN+rVV10, with HSE06 for the gap that is marked so", "program": "dft", "known_error": "Layers with moments or a Hubbard U are all but untested against measurement, and in our tests of r²SCAN+rVV10 on others its exfoliation energies lay within the wide scatter of measurements for three crystals and 35% under the one measurement for a fourth, the gaps of 11 monolayers were on average a fifth narrower than tunnelling spectra give on a substrate (which itself narrows them), and the ionisation energies of three dichalcogenides were within 0.15 eV of the usual values on a substrate, so that with the narrow gaps their affinities came out 0.4 to 0.6 eV too large, while wide-gap BN's ionisation energy was 1.5 eV too small. Those tests were all without HSE06."}, "notes": ["The gap is called direct or indirect in the zone of the layer's magnetic cell.", "Here k is in the reciprocal vectors of the layer's cell.", "The layer's values leave out spin–orbit coupling.", "The free layer keeps the order of spins that it has within the crystal, and no other was tried.", "The shortest contact between the crystal's layers is H–H.", "The layer was relaxed with about 14 Å of vacuum between its images, keeping its symmetry, and wasn't tested for distortions or unstable vibrations. Its cell is converged to about 0.3% by its stress, with any steps made between relaxations in fixed cells.", "The space group and the ground state are the bulk crystal's, as are the sizes of the errors in the later notes, though their warnings about the method hold for the layer too.", "The remaining notes are on the crystal's structure and ground state.", "Without a U, the gap in r²SCAN+rVV10 of a compound with moments on an open d shell can be several times too narrow.", "r²SCAN+rVV10 can choose the wrong magnetic order, or give one to a crystal that really has none."], "caution": "Some of these results are doubtful; see the notes after them.", "values": {"exfoliation_energy_meV_per_Å2": 11.1, "exfoliation_energy_meV_per_atom": 11, "layer_band_gap_eV": 1.19, "layer_gap_is_direct": null, "layer_least_direct_gap_eV": 1.2, "layer_least_direct_gap_at": "k = (0.5, 0)", "layer_band_gap_hse06_eV": 2.55, "layer_ionisation_energy_eV": 3.88, "layer_electron_affinity_eV": 2.7, "layer_magnetic_order": "antiferromagnetic", "layer_thickness_between_outermost_nuclei_Å": 12.14, "layer_strain_when_freed_percent": {"least": -1.7, "greatest": -0.3}, "layer_spacing_in_the_crystal_Å": 10.32, "shortest_contact_between_layers_Å": 2.15}, "structure": {"free_layer": {"layer_group_in_its_standard_setting": "p-1", "cell": {"a": 10.501, "b": 13.746, "gamma": 93.41}, "columns": ["element", "x", "y", "height_Å", "moment_within_its_sphere_μB"], "atoms": [["N", 0.3449, 0.145, -3.129, -0.01], ["N", 0.3449, 0.645, -3.129, 0.01], ["N", 0.5755, 0.099, -1.999, -0.01], ["N", 0.5755, 0.599, -1.999, 0.01], ["N", 0.9493, 0.4101, -1.849, -0.01], ["N", 0.9493, 0.9101, -1.849, 0.01], ["N", 0.9815, 0.1136, -1.531, 0.01], ["N", 0.9815, 0.6136, -1.531, -0.01], ["N", 0.0185, 0.3864, 1.531, -0.01], ["N", 0.0185, 0.8864, 1.531, 0.01], ["N", 0.0507, 0.0899, 1.849, 0.01], ["N", 0.0507, 0.5899, 1.849, -0.01], ["N", 0.4245, 0.401, 1.999, 0.01], ["N", 0.4245, 0.901, 1.999, -0.01], ["N", 0.6551, 0.355, 3.129, 0.01], ["N", 0.6551, 0.855, 3.129, -0.01], ["H", 0.5118, 0.1258, -6.068, 0.0], ["H", 0.5118, 0.6258, -6.068, 0.0], ["H", 0.3609, 0.1742, -5.852, 0.0], ["H", 0.3609, 0.6742, -5.852, 0.0], ["H", 0.3804, 0.0493, -5.518, 0.0], ["H", 0.3804, 0.5493, -5.518, 0.0], ["H", 0.9406, 0.1088, -4.94, 0.0], ["H", 0.9406, 0.6088, -4.94, 0.0], ["H", 0.6363, 0.0766, -4.016, 0.0], ["H", 0.6363, 0.5766, -4.016, 0.0], ["H", 0.0018, 0.2077, -3.952, 0.0], ["H", 0.0018, 0.7077, -3.952, 0.0], ["H", 0.5021, 0.2213, -3.93, 0.0], ["H", 0.5021, 0.7213, -3.93, 0.0], ["H", 0.8999, 0.443, -3.868, 0.0], ["H", 0.8999, 0.943, -3.868, 0.0], ["H", 0.842, 0.1619, -3.74, 0.0], ["H", 0.842, 0.6619, -3.74, 0.0], ["H", 0.5041, 0.0023, -3.455, 0.0], ["H", 0.5041, 0.5023, -3.455, 0.0], ["H", 0.2888, 0.2004, -3.388, 0.0], ["H", 0.2888, 0.7004, -3.388, 0.0], ["H", 0.2935, 0.0803, -3.258, 0.0], ["H", 0.2935, 0.5803, -3.258, 0.0], ["H", 0.0803, 0.0527, -3.082, 0.0], ["H", 0.0803, 0.5527, -3.082, 0.0], ["H", 0.8019, 0.49, -2.606, 0.0], ["H", 0.8019, 0.99, -2.606, 0.0], ["H", 0.0293, 0.3807, -2.227, 0.0], ["H", 0.0293, 0.8807, -2.227, 0.0], ["H", 0.6447, 0.1536, -1.892, 0.0], ["H", 0.6447, 0.6536, -1.892, 0.0], ["H", 0.8845, 0.3538, -1.66, 0.0], ["H", 0.8845, 0.8538, -1.66, 0.0], ["H", 0.6078, 0.0401, -1.509, 0.0], ["H", 0.6078, 0.5402, -1.509, 0.0], ["H", 0.0534, 0.1666, -1.423, 0.0], ["H", 0.0534, 0.6666, -1.423, 0.0], ["H", 0.8986, 0.1468, -1.353, 0.0], ["H", 0.8986, 0.6468, -1.353, 0.0], ["H", 0.1014, 0.3532, 1.353, 0.0], ["H", 0.1014, 0.8532, 1.353, 0.0], ["H", 0.9466, 0.3334, 1.423, 0.0], ["H", 0.9466, 0.8334, 1.423, 0.0], ["H", 0.3922, 0.4598, 1.509, 0.0], ["H", 0.3922, 0.9598, 1.509, 0.0], ["H", 0.1155, 0.1462, 1.66, 0.0], ["H", 0.1155, 0.6462, 1.66, 0.0], ["H", 0.3553, 0.3464, 1.892, 0.0], ["H", 0.3553, 0.8464, 1.892, 0.0], ["H", 0.9707, 0.1193, 2.227, 0.0], ["H", 0.9707, 0.6193, 2.227, 0.0], ["H", 0.1981, 0.01, 2.606, 0.0], ["H", 0.1981, 0.51, 2.606, 0.0], ["H", 0.9197, 0.4473, 3.082, 0.0], ["H", 0.9197, 0.9473, 3.082, 0.0], ["H", 0.7065, 0.4198, 3.258, 0.0], ["H", 0.7065, 0.9197, 3.258, 0.0], ["H", 0.7112, 0.2996, 3.388, 0.0], ["H", 0.7112, 0.7996, 3.388, 0.0], ["H", 0.4959, 0.4977, 3.455, 0.0], ["H", 0.4959, 0.9977, 3.455, 0.0], ["H", 0.158, 0.3381, 3.74, 0.0], ["H", 0.158, 0.8381, 3.74, 0.0], ["H", 0.1001, 0.057, 3.868, 0.0], ["H", 0.1001, 0.557, 3.868, 0.0], ["H", 0.4979, 0.2787, 3.93, 0.0], ["H", 0.4979, 0.7787, 3.93, 0.0], ["H", 0.9981, 0.2923, 3.952, 0.0], ["H", 0.9981, 0.7923, 3.952, 0.0], ["H", 0.3637, 0.4234, 4.016, 0.0], ["H", 0.3637, 0.9234, 4.016, 0.0], ["H", 0.0594, 0.3912, 4.94, 0.0], ["H", 0.0594, 0.8912, 4.94, 0.0], ["H", 0.6196, 0.4507, 5.518, 0.0], ["H", 0.6196, 0.9507, 5.518, 0.0], ["H", 0.6391, 0.3258, 5.852, 0.0], ["H", 0.6391, 0.8258, 5.852, 0.0], ["H", 0.4882, 0.3742, 6.068, 0.0], ["H", 0.4882, 0.8742, 6.068, 0.0], ["Mn", 0.405, 0.1545, -0.969, -4.16], ["Mn", 0.405, 0.6545, -0.969, 4.16], ["Mn", 0.0, 0.0, 0.0, 4.18], ["Mn", 0.0, 0.5, 0.0, -4.18], ["Mn", 0.595, 0.3455, 0.969, 4.16], ["Mn", 0.595, 0.8455, 0.969, -4.16], ["C", 0.426, 0.1227, -5.448, 0.0], ["C", 0.426, 0.6227, -5.448, 0.0], ["C", 0.4583, 0.1471, -3.999, 0.0], ["C", 0.4583, 0.6471, -3.999, 0.0], ["C", 0.9393, 0.1414, -3.944, 0.0], ["C", 0.9393, 0.6413, -3.944, 0.0], ["C", 0.5491, 0.0761, -3.413, 0.0], ["C", 0.5491, 0.5761, -3.413, 0.0], ["C", 0.982, 0.0711, -2.883, 0.0], ["C", 0.982, 0.5711, -2.883, 0.0], ["C", 0.9002, 0.4757, -2.869, 0.0], ["C", 0.9002, 0.9757, -2.869, 0.0], ["C", 0.0998, 0.0243, 2.869, 0.0], ["C", 0.0998, 0.5243, 2.869, 0.0], ["C", 0.018, 0.4289, 2.883, 0.0], ["C", 0.018, 0.9289, 2.883, 0.0], ["C", 0.4509, 0.4239, 3.413, 0.0], ["C", 0.4509, 0.9239, 3.413, 0.0], ["C", 0.0607, 0.3587, 3.944, 0.0], ["C", 0.0607, 0.8587, 3.944, 0.0], ["C", 0.5417, 0.3529, 3.999, 0.0], ["C", 0.5417, 0.8529, 3.999, 0.0], ["C", 0.574, 0.3773, 5.448, 0.0], ["C", 0.574, 0.8773, 5.448, 0.0], ["As", 0.3012, 0.3727, -1.44, 0.0], ["As", 0.3012, 0.8727, -1.44, 0.0], ["As", 0.6988, 0.1273, 1.44, 0.0], ["As", 0.6988, 0.6273, 1.44, 0.0], ["S", 0.2318, 0.3721, -3.44, 0.01], ["S", 0.2318, 0.8721, -3.44, -0.01], ["S", 0.505, 0.3456, -1.401, -0.02], ["S", 0.505, 0.8456, -1.401, 0.02], ["S", 0.2536, 0.0067, -0.426, 0.0], ["S", 0.2536, 0.5067, -0.426, 0.0], ["S", 0.2191, 0.2525, -0.22, -0.02], ["S", 0.2191, 0.7525, -0.22, 0.02], ["S", 0.7809, 0.2475, 0.22, 0.02], ["S", 0.7809, 0.7475, 0.22, -0.02], ["S", 0.7464, 0.4933, 0.426, 0.0], ["S", 0.7464, 0.9933, 0.426, 0.0], ["S", 0.495, 0.1545, 1.401, 0.02], ["S", 0.495, 0.6544, 1.401, -0.02], ["S", 0.7682, 0.1279, 3.44, -0.01], ["S", 0.7682, 0.6279, 3.44, 0.01]], "relaxed_in": "r²SCAN+rVV10"}, "bulk_crystal": {"cell": {"a": 6.904, "b": 10.341, "c": 10.661, "alpha": 87.32, "beta": 87.09, "gamma": 87.47}, "sites": [["N", "2i", 0.1621, 0.1825, 0.9442], ["N", "2i", 0.2189, 0.7967, 0.4409], ["N", "2i", 0.2399, 0.8563, 0.0196], ["N", "2i", 0.3018, 0.7066, 0.6821], ["H", "2i", 0.0122, 0.7378, 0.1976], ["H", "2i", 0.029, 0.6609, 0.5192], ["H", "2i", 0.0734, 0.3798, 0.8994], ["H", "2i", 0.1022, 0.8412, 0.3993], ["H", "2i", 0.1161, 0.4816, 0.6789], ["H", "2i", 0.125, 0.7125, 0.9211], ["H", "2i", 0.1718, 0.6987, 0.7315], ["H", "2i", 0.2233, 0.2162, 0.0214], ["H", "2i", 0.1919, 0.5964, 0.4022], ["H", "2i", 0.2709, 0.1679, 0.8778], ["H", "2i", 0.2636, 0.5238, 0.0449], ["H", "2i", 0.2626, 0.408, 0.559], ["H", "2i", 0.305, 0.8693, 0.1019], ["H", "2i", 0.3321, 0.8018, 0.3761], ["H", "2i", 0.3442, 0.871, 0.9493], ["H", "2i", 0.3641, 0.4406, 0.7028], ["H", "2i", 0.3551, 0.6284, 0.1516], ["H", "2i", 0.4111, 0.6861, 0.7421], ["H", "2i", 0.4638, 0.6109, 0.5446], ["H", "2i", 0.4495, 0.6296, -0.0065], ["Mn", "1a", 0, 0, 0], ["Mn", "2i", 0.3081, 0.9098, 0.6014], ["C", "2i", 0.0188, 0.2819, 0.8993], ["C", "2i", 0.1666, 0.7249, 0.0174], ["C", "2i", 0.179, 0.6616, 0.4807], ["C", "2i", 0.2616, 0.4772, 0.6333], ["C", "2i", 0.3137, 0.6118, 0.5828], ["C", "2i", 0.3174, 0.6206, 0.0537], ["As", "2i", 0.247, 0.1304, 0.296], ["S", "2i", 0.0121, 0.9697, 0.7476], ["S", "2i", 0.2346, 0.325, 0.2195], ["S", "2i", 0.2984, 0.133, 0.4964], ["S", "2i", 0.4948, 0.0135, 0.2219]], "relaxed_in": "r²SCAN+rVV10", "starting_structure": "a measured one from the Crystallography Open Database"}}, "ground_state": {"method": "r²SCAN+rVV10", "program": "dft", "energy_above_hull_meV_per_atom": 67, "magnetic_order": "antiferromagnetic"}, "notes_on_the_results": {"notes": ["The layer's gap comes out indirect, with its valence top at Γ and its conduction bottom at k = (0.5, 0), but by under 0.1 eV, too little for the method to settle.", "In HSE06, by the DFT code, at the same positions and without spin–orbit coupling, the layer's gap is 2.55 eV. The crystal's gap in HSE06 is 2.52 eV.", "The cell given is the layer's magnetic one, with 2 times the area of its chemical cell."]}, "run_times": {"this_property": ["r²SCAN+rVV10 single point, 8 runs (146 atoms, spin-polarised): from 40 s (18 k-points) to 68 s (6 k-points, cell with vacuum) on 16 vCPUs (AMD EPYC), summing to 6.5 min.", "r²SCAN+rVV10 relaxation in a fixed cell, 6 runs (146 atoms, spin-polarised): from 1.7 min (18 k-points, 9 steps) to 4.5 min (6 k-points, cell with vacuum, 18 steps) on 16 vCPUs (AMD EPYC), summing to 19 min.", "r²SCAN+rVV10 single point with band energies, 2 runs (146 atoms, 6 k-points, spin-polarised, cell with vacuum): 3.6 min (bands at 30 k-points) and 7.0 min (bands at 41 k-points) on 16 vCPUs (AMD EPYC).", "HSE06 single point with band energies (146 atoms, 2 k-points, bands at 3 k-points, spin-polarised, cell with vacuum): 5.1 min on 32 vCPUs (Intel Xeon).", "HSE06 single point with band energies (146 atoms, 4 k-points, bands at 2 k-points, spin-polarised): 2.4 min on 32 vCPUs (AMD EPYC).", "Together these used 14 vCPU-hours."]}}